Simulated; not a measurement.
{"subject": "A step of wet etching: the Ge–H bond of GeH(SiH₃)₂–H, attacked in water by H₂O₂ with HF, as an oxidant, with 3 further water molecules", "context": "The cluster is a free molecule that stands for one site of SiGe, with no lattice to hold it. The etchant is met in mixtures of HF and H₂O₂. Clusters and etchants are crossed systematically, so this needn't be a workable etch, and one step's rate isn't a film's etch rate.", "cluster_smiles": "[SiH3][GeH:1]([SiH3])[H:2]", "etchant_smiles": "[OH:3][OH:4].F", "numbered_atoms": "1 is the centre, 2 leaves it, and 3 or an atom like it attacks, and parts from 4. Protons on N, O, S and halogens are free to move, so the names are of the starting forms.", "total_charge": 0, "method": {"search": "A learned potential (OrbMol-v2), with a correction for the solvent that we fitted to DFT, searched at random for the complexes, intermediates and saddles, with protons passing directly or by way of the other molecules. It kept only paths on which the named etchant breaks the named bond, though a water may bind the centre too, and which leave the cluster's other bonds whole. So an attack by another of the molecules, on another bond or on a capping group may be faster. Most of that search ran on a quicker network that we taught to copy the potential, which then refined the lowest. All structures are closed shells, so no path by way of radicals, or of the solid's own electrons and holes, was searched.", "structures_and_vibrations": "B3LYP-D4 in PySCF, in a C-PCM continuum of water with SMD's radii (but at least 2 Å for metals), then converged the lowest candidates, followed each saddle downhill to both its ends by relaxations in short steps, and gave the vibrations, by differences of its forces. Its basis is def2-SVP on H to F, and def2-TZVP on heavier atoms without the main groups' f functions, with diffuse functions on N, chalcogens and halogens. Every structure, vibration and energy here is from DFT or beyond. ", "energies": "Final energies are single points by PySCF, in the def2-TZVPD basis with density fitting, in SMD's continuum of water at 25 °C, with SMD18's radii for Br and I and at least 2 Å for each metal. Elements past Kr have def2's scalar-relativistic core potentials, and there is no other relativity, no spin–orbit coupling and no counterpoise correction. The second continuum is C-PCM, with 1.2 times the van der Waals radii (1.32 Å for H, and at least 2.4 Å for metals) and no surface tensions. The values in a vacuum are on the same structures. There most ions with two or more negative charges don't bind their last electrons, which only the basis holds in. CCSD(T) is a composite estimate of its basis limit in a vacuum, with ωB97M-V's solvation energy added: Hartree–Fock in quadruple zeta, MP2's correlation extrapolated from triple and quadruple zeta (both by PySCF), and Psi4's DLPNO-CCSD(T) less its local MP2 in triple zeta, with its normal cut-offs, but for a tight one on pairs and looser ones on triples. The bases are jun-cc-pV(n+d)Z for H, B to F and Al to Cl, cc-pwCVnZ for the d block, and aug-cc-pwCVnZ less its highest diffuse shell for the heavier p block, with core potentials from Cu on. The d block's outer cores and the heavier p block's d shells are correlated, and other cores are frozen. On 14 small reactions of ours, the local approximation was 0.014 eV (0.6% of their mean size) from canonical CCSD(T) on average, and at most 0.04 eV (3%), and bound every complex a little too weakly.", "charges_and_bond_orders": "Charges, Wiberg's bond orders (both in intrinsic atomic orbitals) and frontier levels are ωB97M-V's in SMD. Atoms are numbered by their lines in that point's own structure, and angles are in degrees.", "free_energies": "A free energy adds to each method's energy the zero-point and thermal terms of a rigid rotor and harmonic oscillator, with Grimme's free-rotor entropy for soft modes, at 1 mol/L. Each state is the lowest arrangement that was found for it, with no symmetry number or entropy of conformers, so values are for one bond. Changes of conformer and of hydrogen bonds, the moves of protons away from an intermediate's centre or within the reactants' and products' complexes, and a metal's uptake of water are all taken to be fast.", "barriers_and_rates": "The barrier is the largest rise in free energy along the path, from the separate reactants, their complex, or any intermediate that is reached before that rise's top. B3LYP-D4, with estimated thermal terms, judges which minima off the path are so reached. But where such a minimum seemed deep enough to raise the barrier, and its way in lay within about 30 kJ/mol of that top, ωB97M-V at 25 °C settles it for all methods. Every method's barrier is along the path that is lowest by ωB97M-V, which needn't be its own lowest. Rates are Eyring's, with no tunnelling or recrossing. The continuum is that of pure water at 25 °C at every temperature, which is a rough stand-in for a hot or concentrated bath, and its own entropy is counted in the energy. Bringing molecules together costs a gas's entropy here, so a barrier from the separate reactants probably grows too fast with temperature, by roughly 15 kJ/mol in 100 K, and these rates give no reliable activation energy."}, "known_errors": "These calculations missed their check against measurements, in every method. On 31 measured rates of molecules in water, ωB97M-V's barriers are 13 kJ/mol (17%) off on average, which is over a hundredfold in rate. It orders 49 of 53 clearly different pairs of molecules' rates rightly, but its differences are about as far off as the measured ones are large. Against 19 etch rates of Si, Ge and their compounds, each taken as one site's barrier, it's 27 kJ/mol (30%) off, and orders only 16 of 21 clear pairs rightly, so it doesn't predict selectivities. Its 22 activation energies are 30 kJ/mol (51%) too low on average. No molecule tested an oxidation, fluoride's attack on Si, or any bond of Si or Ge but Si–O, and nothing tested HfO₂, ZrO₂, a low-k film or any III–V compound but AlN. For bonds of Ge, ωB97M-V rightly makes SiGe slower than Si in TMAH, but with a barrier 40 kJ/mol (46%) too high. That of Ge in H₂O₂ is 57 (83%) too high, which wrongly makes it slower than Si there, though it really etches far faster. In our oxidations by peroxides, ωB97M-V is on average 14 kJ/mol (about 12% of the barrier) above CCSD(T) at 100 highest saddles whose O–O is over 1.7 Å, by up to 49, but on average level with it at 292 shorter ones. So a barrier with a long O–O is probably too high, and its choice between two mechanisms with unlike O–O lengths is unreliable. The products' complex is the lowest oxidised form that was found, which may lie further steps beyond the last saddle. In our own tests, three new searches in place of the one, with an earlier and less thorough way of following them up, moved 102 barriers by 4 kJ/mol (6%) on average, 13 of them by over 10, and by at most 26. Converging and vibrating the structures again in a triple-zeta basis on every atom moved 21 smaller cases' barriers by 1.2 kJ/mol (1.4%) on average, and by at most 4. The forces leave out the grid's response. Adding it, on a finer grid, moved 34 structures' free energies by 0.3 kJ/mol on average (0.4% of a typical barrier), and by at most 3.", "separate_reactants": {"about": "The zero of every level is the cluster alone at 1 mol/L, and the etchant together with its waters at 1 mol/L, each in the continuum. That leaves out the coming together of HF and H₂O₂ from a dilute bath, whose free energy is +10 kJ/mol by ωB97M-V at 1 mol/L, from three waters round each.", "cluster": {"centre": "Ge2", "centre's_charge": 0.05, "centre's_neighbours": [{"atoms": "Ge2–H7", "group": "H, which leaves", "length_ang": 1.545, "bond_order": 0.97, "charge": -0.07}, {"atoms": "Ge2–Si1", "group": "SiH₃", "length_ang": 2.391, "bond_order": 1.0, "charge": 0.44, "angle_from_the_leaving_atom": 109}, {"atoms": "Ge2–Si3", "group": "SiH₃", "length_ang": 2.391, "bond_order": 1.0, "charge": 0.44, "angle_from_the_leaving_atom": 109}, {"atoms": "Ge2–H8", "group": "H", "length_ang": 1.545, "bond_order": 0.97, "charge": -0.07, "angle_from_the_leaving_atom": 107}], "highest_filled_eV": -9.633, "lowest_empty_eV": 1.108}, "etchant_with_its_waters": {"molecules": "H₂O₂ + HF + 3 H₂O", "highest_filled_eV": -10.851}}, "mechanism": "oxidation in one step", "lowest_path_found": [{"point": "the reactants' complex", "molecules": "GeSi₂H₈ + H₂O₂ + HF + 3 H₂O", "free_energy_at_25_C_kJ_per_mol": {"ωB97M-V": 25.9, "PBE0-D3(BJ)": 25.3, "r²SCAN-D4": 25.8, "LC-ωPBE-D3(BJ)": 24.8, "ωB97M-V in C-PCM": 37.0}, "energy_without_thermal_terms_by_ωB97M-V_kJ_per_mol": -22.6, "centre": "Ge2", "centre's_charge": 0.04, "centre's_neighbours": [{"atoms": "Ge2–H4", "group": "H, which leaves", "length_ang": 1.546, "bond_order": 0.97, "charge": -0.07}, {"atoms": "Ge2–Si1", "group": "SiH₃", "length_ang": 2.391, "bond_order": 1.0, "charge": 0.44, "angle_from_the_leaving_atom": 109}, {"atoms": "Ge2–Si3", "group": "SiH₃", "length_ang": 2.392, "bond_order": 1.0, "charge": 0.43, "angle_from_the_leaving_atom": 109}, {"atoms": "Ge2–H14", "group": "H", "length_ang": 1.541, "bond_order": 0.97, "charge": -0.07, "angle_from_the_leaving_atom": 107}]}, {"point": "saddle 1", "what": "Between the two ends of its descents, Ge2–O5 forms, H4–O5 forms, Ge2–H4 breaks, O5–O6 breaks and H20 moves from F7 to O6.", "unstable_mode_per_cm": "966i", "that_mode_mostly_changes": ["H4–O5", "Ge2–H4", "O6–H20", "F7–H20"], "free_energy_at_25_C_kJ_per_mol": {"ωB97M-V": 148.4, "PBE0-D3(BJ)": 116.9, "r²SCAN-D4": 80.9, "LC-ωPBE-D3(BJ)": 167.3, "ωB97M-V in C-PCM": 156.2}, "energy_without_thermal_terms_by_ωB97M-V_kJ_per_mol": 111.6, "centre": "Ge2", "centre's_charge": 0.11, "centre's_neighbours": [{"atoms": "Ge2–H4", "group": "H, which leaves", "length_ang": 1.649, "bond_order": 0.65, "charge": 0.03}, {"atoms": "Ge2–Si1", "group": "SiH₃", "length_ang": 2.393, "bond_order": 0.99, "charge": 0.45, "angle_from_the_leaving_atom": 105}, {"atoms": "Ge2–Si3", "group": "SiH₃", "length_ang": 2.391, "bond_order": 0.99, "charge": 0.46, "angle_from_the_leaving_atom": 105}, {"atoms": "Ge2–O5", "group": "OH(O)", "length_ang": 2.979, "bond_order": 0.12, "charge": -0.43, "hydrogen_bonds_accepted": 0, "angle_from_the_leaving_atom": 9}, {"atoms": "Ge2–H14", "group": "H", "length_ang": 1.544, "bond_order": 0.96, "charge": -0.05, "angle_from_the_leaving_atom": 103}], "other_changing_bonds": [{"atoms": "H4–O5", "length_ang": 1.379, "bond_order": 0.28}, {"atoms": "O5–O6", "length_ang": 1.746, "bond_order": 0.66}, {"atoms": "O6–H20", "length_ang": 1.217, "bond_order": 0.41}, {"atoms": "F7–H20", "length_ang": 1.134, "bond_order": 0.42}]}, {"point": "the products' complex", "molecules": "GeSi₂H₈O + HF + 4 H₂O", "free_energy_at_25_C_kJ_per_mol": {"ωB97M-V": -336.5, "PBE0-D3(BJ)": -338.5, "r²SCAN-D4": -337.7, "LC-ωPBE-D3(BJ)": -339.8, "ωB97M-V in C-PCM": -334.0}, "energy_without_thermal_terms_by_ωB97M-V_kJ_per_mol": -386.7, "centre": "Ge2", "centre's_charge": 0.48, "centre's_neighbours": [{"atoms": "Ge2–H4", "group": "H(O), which leaves", "length_ang": 2.402, "bond_order": 0, "charge": 0.38}, {"atoms": "Ge2–Si1", "group": "SiH₃", "length_ang": 2.399, "bond_order": 0.97, "charge": 0.43}, {"atoms": "Ge2–Si3", "group": "SiH₃", "length_ang": 2.4, "bond_order": 0.97, "charge": 0.42}, {"atoms": "Ge2–O5", "group": "OH", "length_ang": 1.85, "bond_order": 0.7, "charge": -0.81, "hydrogen_bonds_accepted": 2}, {"atoms": "Ge2–H14", "group": "H", "length_ang": 1.541, "bond_order": 0.95, "charge": -0.07}], "imaginary_modes_counted_as_real_per_cm": ["11i"]}], "barrier": {"at_25_C_kJ_per_mol": {"ωB97M-V": 148.4, "PBE0-D3(BJ)": 116.9, "r²SCAN-D4": 80.9, "LC-ωPBE-D3(BJ)": 167.3, "ωB97M-V in C-PCM": 156.2}, "range_over_the_methods_kJ_per_mol": 86.4, "that_range_as_percent_of_ωB97M-V's_barrier": 58, "by_ωB97M-V_it_runs": "from the separate reactants to saddle 1", "its_parts_by_ωB97M-V_kJ_per_mol": {"energy_in_a_vacuum": 114.4, "the_continuum": -2.8, "zero_point_energy": -10.8, "thermal_enthalpy": 2.8, "minus_T_times_entropy": 44.8}, "the_same_rise_by_the_structures'_B3LYP-D4_kJ_per_mol": 106.6}, "rates": [{"celsius": 25, "barrier_by_ωB97M-V_kJ_per_mol": 148.4, "log10_of_the_rate_per_second_with_1_mol_per_L_of_etchant_with_its_parts_together": {"ωB97M-V": -13.2, "PBE0-D3(BJ)": -7.7, "r²SCAN-D4": -1.4, "LC-ωPBE-D3(BJ)": -16.5, "ωB97M-V in C-PCM": -14.6}}, {"celsius": 80, "barrier_by_ωB97M-V_kJ_per_mol": 157.5, "log10_of_the_rate_per_second_with_1_mol_per_L_of_etchant_with_its_parts_together": {"ωB97M-V": -10.4, "PBE0-D3(BJ)": -5.8, "r²SCAN-D4": -0.4, "LC-ωPBE-D3(BJ)": -13.2, "ωB97M-V in C-PCM": -11.6}}], "net_reaction": {"about": "That bond's reaction with the neutral reagent, between separate molecules in the continuum with no explicit water, each at 1 mol/L but for water, which is pure. The path's own products may differ from these, as by taking up water. Against eight measured equilibria, ωB97M-V's net reactions are 28 kJ/mol (109%) too favourable for the four in which HF replaces a borate's OH, and 6 (47%) off on average for the rest.", "smiles": "OO + [SiH3][GeH2][SiH3] >> O + [OH][GeH]([SiH3])[SiH3]", "free_energy_at_25_C_kJ_per_mol": {"ωB97M-V": -346.0, "PBE0-D3(BJ)": -341.7, "r²SCAN-D4": -342.6, "LC-ωPBE-D3(BJ)": -346.3, "CCSD(T)": -354.8, "ωB97M-V in C-PCM": -339.3}, "energy_without_thermal_terms_by_ωB97M-V_kJ_per_mol": -363.0}, "starts_in_the_search": 6920, "doubts": ["Some of these results are doubtful; see the notes after them."], "series": ["Ge–H, with H or SiH₃ on the centre, in which what changes is the number of SiH₃ groups on the centre", "MH–H with two M′H₃ groups, in which what changes is the elements M and M′", "GeH(SiH₃)₂–H with each etchant"], "structures_ang": {"the separate cluster": ["Si -1.481 -1.152 -0.720", "Ge -0.502 0.791 0.270", "Si 1.864 0.550 0.514", "H -1.223 -2.344 0.131", "H -2.951 -0.991 -0.875", "H -0.888 -1.396 -2.061", "H -0.806 2.025 -0.609", "H -1.141 1.042 1.655", "H 2.465 1.764 1.126", "H 2.170 -0.618 1.382", "H 2.494 0.328 -0.813"], "the reactants' complex": ["Si 2.403 2.364 -0.776", "Ge 1.376 1.331 1.120", "Si 2.136 -0.917 1.420", "H 1.710 2.149 2.388", "O -3.153 0.393 -0.276", "O -3.459 -0.785 -1.047", "F -1.214 1.362 -1.906", "O 0.017 -0.698 -2.048", "O -1.931 -0.735 1.997", "O -1.232 -2.170 -0.192", "H 3.854 2.570 -0.523", "H 1.784 3.683 -1.070", "H 2.258 1.495 -1.973", "H -0.156 1.356 0.951", "H 1.326 -1.627 2.444", "H 2.047 -1.667 0.140", "H 3.555 -0.911 1.860", "H -2.486 0.856 -0.840", "H -2.724 -1.404 -0.799", "H -0.651 0.500 -1.969", "H -0.340 -1.291 -1.333", "H 0.965 -0.591 -1.870", "H -2.385 -0.192 1.315", "H -1.246 -0.151 2.359", "H -1.319 -1.790 0.718", "H -1.136 -3.129 -0.091"], "saddle 1": ["Si -0.902 -2.839 -0.402", "Ge 0.005 -1.471 -2.144", "Si -1.523 0.003 -3.243", "H 1.090 -0.477 -1.399", "O 1.647 0.324 -0.425", "O 2.502 1.318 0.729", "F 2.264 0.086 2.717", "O -0.318 -0.521 2.950", "O 0.633 3.265 0.773", "O -0.725 0.881 0.693", "H -1.946 -2.082 0.330", "H 0.176 -3.235 0.538", "H -1.508 -4.058 -0.998", "H 0.892 -2.267 -3.125", "H -2.249 0.787 -2.211", "H -2.499 -0.786 -4.037", "H -0.789 0.928 -4.142", "H 0.736 0.502 -0.026", "H 1.898 2.116 0.764", "H 2.368 0.686 1.760", "H 0.651 -0.325 2.954", "H -0.662 -0.123 3.765", "H -0.050 2.556 0.808", "H 0.556 3.739 1.615", "H -0.718 0.360 1.541", "H -1.531 0.633 0.217"], "the products' complex": ["Si -0.941 -2.842 2.021", "Ge 0.406 -0.897 1.625", "Si 2.699 -1.298 1.041", "H -0.231 -0.546 -0.665", "O -0.347 -0.030 0.174", "O 0.785 2.160 -0.892", "F 1.328 1.150 -2.980", "O -2.641 1.414 0.287", "O 0.173 -1.234 -2.222", "O -1.539 3.539 -1.043", "H -0.870 -3.734 0.836", "H -0.442 -3.573 3.214", "H -2.354 -2.440 2.245", "H 0.256 0.160 2.737", "H 3.354 -0.019 0.667", "H 3.418 -1.904 2.191", "H 2.753 -2.229 -0.115", "H 0.003 2.768 -0.987", "H 0.422 1.385 -0.380", "H 1.091 1.634 -2.068", "H -3.341 0.947 -0.193", "H -1.854 0.812 0.253", "H 0.854 -1.915 -2.108", "H 0.647 -0.463 -2.603", "H -1.595 4.325 -0.478", "H -2.034 2.832 -0.557"]}, "notes_on_the_results": {"doubts": ["The structures' own method gives a barrier 42 kJ/mol lower, so ωB97M-V's own saddle may lie elsewhere."]}, "run_times": ["search by a learned potential (OrbMol-v2) plus a model of solvation (26 atoms): 611 s on 32 vCPUs (AMD EPYC).", "convergence of saddles, with the descents to their ends, by B3LYP-D4 in C-PCM water, in PySCF (26 atoms): 877 s on 8 vCPUs (AMD EPYC).", "relaxation of the lowest candidates by B3LYP-D4 in C-PCM water, in PySCF, 2 runs (26 atoms): 306 to 551 s each on 8 vCPUs (AMD EPYC).", "vibrations by B3LYP-D4 in C-PCM water, in PySCF, 3 runs (26 atoms): 759 to 936 s each on 16 vCPUs (AMD EPYC, Intel Xeon).", "search by a learned potential (OrbMol-v2) plus a model of solvation, 3 runs (11 to 15 atoms): 15 to 381 s each on 16 vCPUs (AMD EPYC).", "relaxation of the lowest candidates by B3LYP-D4 in C-PCM water, in PySCF, 5 runs (3 to 15 atoms): 17 to 128 s each on 4 vCPUs (AMD EPYC).", "vibrations by B3LYP-D4 in C-PCM water, in PySCF, 5 runs (3 to 15 atoms): 7 to 336 s each on 4 vCPUs (AMD EPYC).", "search by a learned potential (OrbMol-v2) plus a model of solvation, 2 runs (3 to 4 atoms): 10 to 60 s each on 4 vCPUs (AMD EPYC).", "def2-TZVPD single points in PySCF, in four functionals in SMD water, and in ωB97M-V also in C-PCM and a vacuum, 8 runs (3 to 26 atoms): 18 to 1,066 s each on 4 vCPUs (AMD EPYC)."]}